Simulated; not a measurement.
{"formula": "Ba3MnSb2O9", "space_group": "P-3m1", "property": "band gap", "method": {"name": "HSE06, without phonons or spin–orbit coupling, but for the values that name the coupling", "program": "dft", "known_error": "In our tests on eight chalcogenides of divalent manganese, HSE06 missed the measured gap by 0.3 eV on average, and was about 1 eV too narrow in the one oxide."}, "notes": ["Whether the gap is direct is judged in the zone of the magnetic cell, which is twice as large as the crystal's primitive cell and folds its bands.", "HSE06 can hold up moments and open a false gap in a compound that is really a metal, as many with one d electron or a mixed valence are.", "That is with the moments along c, and is only an estimate, since a magnet's band edges may be other states in the two methods.", "The remaining notes are on the crystal's structure and ground state.", "A non-collinear magnetic order, of which none was calculated, may be lower.", "r²SCAN+U can choose the wrong magnetic order, or give one to a crystal that really has none."], "values": {"band_gap_eV": 0.71, "gap_type": "indirect", "least_direct_gap_eV": 0.95, "band_gap_with_spin_orbit_eV": 0.72, "sizes_of_the_largest_moments_within_atomic_spheres_μB": {"Mn": 4.22}}, "measured": ["Measured on Ba3MnSb2O9 (C2/c): ordered moment 4.08 μB (for Mn, 2.3 K, powder neutron diffraction)."], "structure": {"cell": {"a": 5.817, "c": 7.161}, "sites": [["Ba", "1a", 0, 0, 0], ["Ba", "2d", "1/3", "2/3", 0.3432], ["Mn", "1b", 0, 0, 0.5], ["Sb", "2d", "1/3", "2/3", 0.8299], ["O", "3e", 0.5, 0, 0], ["O", "6i", 0.172, 0.828, 0.6796]], "relaxed_in": "r²SCAN+U (U = 1.7 eV on Mn)", "starting_structure": "a calculated one from the Alexandria database"}, "ground_state": {"method": "r²SCAN+U", "program": "dft", "energy_above_hull_meV_per_atom": 0, "band_gap_eV": 0.05, "band_gap_with_spin_orbit_eV": 0.06, "magnetic_order": "antiferromagnetic"}, "notes_on_the_results": {"notes": ["The gap with spin–orbit coupling is HSE06's, plus the 0.01 eV that the coupling adds to the gap in r²SCAN+U on this structure.", "The coupling changes the ground state's gap by at most a third, and on average narrows its direct gaps by under a third of the least one, so the bands are taken not to be inverted by it."]}, "run_times": {"this_property": ["HSE06 single point with band energies, 3 runs (30 atoms, 24 k-points, spin-polarised): from 98 s (bands at 4 k-points) to 2.0 min (bands at 5 k-points) on 16 vCPUs (AMD EPYC), summing to 5.3 min.", "PBEsol+U single point, 2 runs (30 atoms, 9 k-points, spin-polarised): 11 to 16 s each on 4 vCPUs (AMD EPYC).", "PBEsol+U search for the lowest filling of the orbitals (30 atoms, 9 k-points, spin-polarised, light settings): 10 s on 4 vCPUs (AMD EPYC).", "Together these used 88 vCPU-minutes."]}}